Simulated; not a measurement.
{"formula": "BaAu6Ge", "space_group": "R-3m", "property": "band gap", "method": {"name": "HSE06, without phonons or spin–orbit coupling", "program": "dft", "known_error": "In our tests HSE06 closed several narrow gaps, of up to 0.3 eV, and an optical one of 0.75 eV. A zero can also be false where the real crystal has a lower symmetry."}, "structure": {"cell": {"a": 6.833, "c": 13.513}, "sites": [["Ba", "3a", 0, 0, 0], ["Au", "18h", 0.1334, 0.8666, 0.2334], ["Ge", "3b", 0, 0, 0.5]], "relaxed_in": "r²SCAN", "starting_structure": "a calculated one from the Alexandria database"}, "values": {"band_gap_eV": 0.0, "band_gap_with_spin_orbit_eV": null}, "ground_state": {"method": "r²SCAN", "program": "dft", "energy_above_hull_meV_per_atom": 55, "band_gap_eV": 0.0, "band_gap_with_spin_orbit_eV": 0.0, "magnetic_order": "none"}, "notes_on_the_results": {"notes": ["HSE06 with spin–orbit coupling wasn't run, since so plain a metal would have no gap with it either."]}, "run_times": {"this_property": ["HSE06 single point with band energies (8 atoms, 80 k-points, bands at 9 k-points): 25 s on 16 vCPUs (AMD EPYC)."]}}